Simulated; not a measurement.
{"film": "amorphous In₂O₃", "defect": "one added H", "series": "Added H atoms in amorphous In₂O₃, from site to site", "method": "Plane-wave PAW DFT in our DFT code, at the one k-point (¼, ¼, ¼) and at the film's own fixed lattice. r²SCAN found the structures, with the middle of a smooth cutoff at 330 eV in the searches and then at 540 eV. HSE06, DD-PBE0 and HISS are single points at those structures, at 510 eV. DD-PBE0 has 1/ε∞ = 0.243 of exact exchange, by the film's calculated ε∞, and HISS is a double range-separated hybrid. An even number of electrons was relaxed without spin, and then tested for a lower magnetic state in r²SCAN, but in the hybrids only at saddles with a narrow gap. \"HSE06, relaxed\" is no single point, but has each structure converged again in HSE06. At each charge DFT relaxed starting structures about the site, and for a full shell that stayed there a learned potential proposed more. The lowest form at the site was taken, which needn't be the lowest in the cell. Where hops were searched, it then settled, step by step, into any lower minimum that it reaches with its electrons kept, either over less than 0.2 eV or, if that minimum is no hop away, by a way no higher than its lowest hop. Values are for the settled form unless they say otherwise. H was searched throughout one sphere, of radius 3.5 Å about an O, so its forms lie at different places. At +1 it's a hydroxyl. At −1 it was searched as H⁻ on metal, and separately as a hydroxyl beside two electrons that metals trap within 4.2 Å of the H, and a level takes the lower of those in each method unless it says otherwise. That second search mostly began by drawing two metals together as the O between them made way. It had no learned potential, hops or settling, so how fast its form arises is unknown, and charge 0 wasn't started from it. A hop moves an O or H by over 1.5 Å to another site, or changes what an H is bonded to. It keeps any trapped electrons at every minimum and saddle on its way, and in r²SCAN has a barrier back of at least 0.15 eV. Its barrier is r²SCAN's highest saddle over the start, with no zero-point energy or correction for images. Where it has several, those within 0.1 eV of that one were tested too, and some lower ones, as where its prefactor is large. Its rate adds the waiting time over any of them that lengthens the wait by a quarter or more in some method. An untested one may still be the slowest. A rate is along that one way, and counts no time in any minimum but the start. A hop's end may fall further. A single hop may be undone, so these aren't the activation energies of diffusion. Climbing-image nudged elastic bands (NEBs) ran towards the likeliest neighbouring minima. A saddle was sought at each hump, and any that converged was relaxed down both sides, until saddles, or NEBs with no hump, joined the two ends, or a few rounds had run. The lowest hops found are given, with each sort of end in turn. Rates are from harmonic transition-state theory with quantum modes and no thermal expansion, times Skodje and Truhlar's tunnelling factor for a parabolic barrier. A prefactor is one saddle's rate divided by exp(−barrier/kT), so it includes the zero-point energy, which the barrier leaves out. Every method's rate has r²SCAN's prefactor, in which any other mode within 15 cm⁻¹ of zero counts as 15. The modes are the whole cell's, at the lower cutoff. Structures and charges are r²SCAN's. In, Ga and Zn count as bonded to O within 2.65, 2.35 and 2.5 Å, and to H within 2.45, 2.2 and 2.25. A bond to O is broken or made if it passes that by 0.15 Å on both sides. Coordinates are in Å from the O, the vacant site, the H or the middle of two H.", "film's_making": "The film is modelled by 7 cubic, periodic and stoichiometric cells of 180 atoms, with no surface and no hydrogen of their own. A learned potential cooled each from a melt, at 30 K/ps from 1,900 to 700 K, at no pressure. Most compositions were cooled more slowly, but those like this one then tend to crystallise. 5 more of this film's cells were dropped for beginning to crystallise. r²SCAN relaxed the cells to zero pressure, though a cube keeps a shear stress of about 1 GPa, and aged them: it put a vacancy (neutral, and +2) or a proton at each O, or a hydride beside each metal atom, relaxed, undid that and relaxed again, and kept any form that was over 0.04 eV lower with no O–O or metal–metal bond. A wider search can still find lower ones. A sputtered or ALD film isn't made so, and its structure may differ.", "known_errors": "At 34 sites r²SCAN's search was repeated with twice the effort and another seed. Of their 50 lowest barriers, 37 stayed within 0.05 eV. The rest moved by a median of 24%, and three several-fold, mostly as the defect began in another form. At the full cutoff and with opposite finite differences, 12 hops' r²SCAN prefactors moved by 0.08 of a decade (root mean square; 20%), but the harmonic approximation itself wasn't tested. Converged again in cells eight times as large, in r²SCAN at the lower cutoff, 61 barriers moved by 0.10 eV (root mean square; 12% of their mean), and most where the defect rearranges the film widely. Nine more had saddles whose filled level lay over r²SCAN's conduction edge or within 0.3 eV of it, and at least four of those ionised. Even with their electrons kept at the defect, the nine fell by 25% on average (17% in HSE06 at those structures), and two by over 75%. At the same structures, 31 r²SCAN barriers differed in VASP by 0.05 eV (root mean square; 6%). Against the RPA at the same structures, 36 barriers of defects with H were on average 12% lower in r²SCAN, and 7 to 8% in HSE06 and DD-PBE0, while HISS's scattered by 12%. For 24 of bare vacancies, the root mean square difference was 5% in HSE06 and DD-PBE0, 10% in r²SCAN and 14% in HISS. ", "lab_check": "We found no measurement of single hops in a film, or of H⁻'s, so only H⁺'s long-range diffusion was tested. For H⁺ in crystalline In₂O₃, HSE06's diffusivity at 450 °C was 6 times the measured one, within our bar of 30 times, but its activation energy was 44% (0.21 eV) too high, which misses our bar of 25%. In amorphous InGaZnO₄, HSE06's diffusivity (a geometric mean of eight cells) was off from four measured ones by a factor of 12 (from the logarithms' root mean square), within the bar of 30, being about 12 times too low at 100 °C and 19 times too high at 400. Its activation energy was 54% (0.44 eV) over the slope through those four, which misses the bar of 25%, and the other methods' were 46 to 68% over. The search was widened after the first comparison, in which HSE06 had a factor of 14 and 61%. The four are from one study, by way of a later paper's figure, of films rich in H whose ratio we took to be 1:1:1, and don't lie on one line: deuterium's slope up to 200 °C is 0.89 eV, and H's from 300 °C is 1.29. In crystalline ZnO, where we set no bar as measured slopes disagree, HSE06's diffusivity at 300 °C was about 85 times two measured ones, which traps may lower. Models of films' anneals and transistors' drift that were built on like calculations have missed their tests against measurements.", "cell": {"atoms": "In72 O108", "side_Å": 13.55, "film's_density_g/cm³": 6.77}, "site": "cell 2, site 152, an O that was chosen at random, apart from its cell's others", "charges": [{"charge": "+1", "start": {"hydrogen_is": "a hydroxyl", "hydrogen": [{"nearest_O_Å": 0.978, "next_O_Å": 2.04, "between_those_O_Å": 2.76, "nearest_O's_metals": "In at 2.19 Å (5 O), In at 2.25 Å (5 O), In at 2.54 Å (6 O)", "Bader_charge_e": 0.59}]}, "search": "13 relaxations at neighbouring places, 37 NEBs and 40 saddles", "hops": [{"hop": "the proton moves to another O", "saddles_on_the_way": 1, "H_moves_Å": [1.05], "film's_change": {"furthest_move": "O by 0.26 Å"}, "saddle": {"its_unstable_mode_moves_most": "H", "hydrogen": [{"nearest_O_Å": 1.182, "next_O_Å": 1.29, "between_those_O_Å": 2.4, "nearest_O's_metals": "In at 2.16 Å (6 O), In at 2.17 Å (5 O), In at 2.24 Å (6 O)", "Bader_charge_e": 0.61}], "atoms_within_3.5_Å_of_the_moving_H_xyz": "H 0.00 0.00 0.00; O -0.36 -1.02 -0.47; O 0.85 0.73 0.65; In 1.83 -1.31 -0.09; In -1.98 -1.66 0.82; In 0.38 0.65 2.73; In 1.80 2.10 -0.77; O 2.53 0.14 -1.42; O -0.87 -1.08 2.61; In -1.20 -1.23 -2.45; O -2.99 0.12 0.56; O 0.32 2.33 -2.14; O 1.38 -2.69 1.52; O -2.06 0.71 -2.66", "imaginary_wavenumber_cm⁻¹": 967}, "end": {"hydrogen_is": "a hydroxyl", "hydrogen": [{"nearest_O_Å": 0.985, "next_O_Å": 1.94, "between_those_O_Å": 2.67, "nearest_O's_metals": "In at 2.19 Å (6 O), In at 2.24 Å (5 O), In at 2.30 Å (6 O)", "Bader_charge_e": 0.61}]}, "end_over_the_start_eV": {"r²SCAN": 0.22, "HSE06": 0.27, "DD-PBE0": 0.27, "HISS": 0.32, "HSE06, relaxed": 0.26}, "barrier_eV": {"r²SCAN": 0.38, "HSE06": 0.46, "DD-PBE0": 0.46, "HISS": 0.59, "HSE06, relaxed": 0.45}, "barrier's_range_across_methods": {"eV": 0.2, "percent_of_their_mean": 44}, "zero-point_change_eV": -0.13, "rates": {"100 °C": {"prefactor_THz": 160.0, "log10_of_the_rate_per_second": {"r²SCAN": 9.0, "HSE06": 8.0, "DD-PBE0": 8.0, "HISS": 6.3, "HSE06, relaxed": 8.2}, "range_in_decades": 2.8, "H's_rate_over_D's": 3.1}, "250 °C": {"prefactor_THz": 53.0, "log10_of_the_rate_per_second": {"r²SCAN": 10.0, "HSE06": 9.3, "DD-PBE0": 9.3, "HISS": 8.1, "HSE06, relaxed": 9.4}, "range_in_decades": 2.0, "H's_rate_over_D's": 2.4}, "400 °C": {"prefactor_THz": 30.0, "log10_of_the_rate_per_second": {"r²SCAN": 10.6, "HSE06": 10.0, "DD-PBE0": 10.0, "HISS": 9.1, "HSE06, relaxed": 10.1}, "range_in_decades": 1.5, "H's_rate_over_D's": 2.1}}}, {"hop": "the proton moves to another O", "saddles_on_the_way": 2, "at_the_highest": "H turns on its O", "H_moves_Å": [3.58], "film's_change": {"furthest_move": "O by 0.58 Å", "move_over_0.5_Å": "1 O", "bonds_broken": "1 In–O", "bonds_made": "1 In–O"}, "saddle": {"its_unstable_mode_moves_most": "H", "hydrogen": [{"nearest_O_Å": 0.961, "next_O_Å": 2.21, "between_those_O_Å": 2.89, "nearest_O's_metals": "In at 2.16 Å (5 O), In at 2.16 Å (5 O)", "Bader_charge_e": 0.52}], "atoms_within_3.5_Å_of_the_moving_H_xyz": "H 0.00 0.00 0.00; O -0.36 0.84 0.29; O 1.07 -0.37 -1.90; In 0.44 -2.13 -0.87; In 0.49 1.76 -1.47; In -0.98 0.20 2.26; O -1.62 -1.82 -1.15; O 0.99 -0.42 2.58; O 2.47 -1.90 0.14; O -2.12 -1.57 2.00; O 0.06 -3.25 0.91; O -1.04 1.86 -2.77", "imaginary_wavenumber_cm⁻¹": 624}, "end": {"hydrogen_is": "a hydroxyl", "hydrogen": [{"nearest_O_Å": 0.976, "next_O_Å": 2.23, "between_those_O_Å": 2.74, "nearest_O's_metals": "In at 2.23 Å (6 O), In at 2.28 Å (5 O), In at 2.28 Å (5 O)", "Bader_charge_e": 0.6}]}, "end_over_the_start_eV": {"r²SCAN": 0.31, "HSE06": 0.27, "DD-PBE0": 0.27, "HISS": 0.24, "HSE06, relaxed": 0.28}, "barrier_eV": {"r²SCAN": 0.79, "HSE06": 0.76, "DD-PBE0": 0.77, "HISS": 0.74, "HSE06, relaxed": 0.76}, "barrier's_range_across_methods": {"eV": 0.04, "percent_of_their_mean": 6}, "zero-point_change_eV": -0.02, "other_saddles_that_slow_it": [{"over_r²SCAN's_highest_eV": {"r²SCAN": -0.19, "HSE06": -0.13, "DD-PBE0": -0.13, "HISS": 0.0}, "imaginary_wavenumber_cm⁻¹": 933, "zero-point_change_eV": -0.12, "prefactor_THz": {"100 °C": 370.0, "250 °C": 100.0, "400 °C": 55.0}}], "rates": {"100 °C": {"prefactor_THz": 30.0, "log10_of_the_rate_per_second": {"r²SCAN": 2.9, "HSE06": 3.2, "DD-PBE0": 3.1, "HISS": 3.4, "HSE06, relaxed": 3.3}, "range_in_decades": 0.6, "H's_rate_over_D's": 1.6}, "250 °C": {"prefactor_THz": 27.0, "log10_of_the_rate_per_second": {"r²SCAN": 5.9, "HSE06": 6.1, "DD-PBE0": 6.0, "HISS": 6.2, "HSE06, relaxed": 6.1}, "range_in_decades": 0.3, "H's_rate_over_D's": 1.5}, "400 °C": {"prefactor_THz": 26.0, "log10_of_the_rate_per_second": {"r²SCAN": 7.5, "HSE06": 7.7, "DD-PBE0": 7.7, "HISS": 7.7, "HSE06, relaxed": 7.7}, "range_in_decades": 0.2, "H's_rate_over_D's": 1.4}}, "notes": ["Its rates, and H's over D's (in r²SCAN), count the other saddle given too, while the barrier and the prefactor beside them are those of r²SCAN's highest alone. A height over it is from single points at both saddles, as the search left them, with spin tested only at a narrow gap. Relaxed HSE06 takes HSE06's."]}, {"hop": "the proton moves to another O", "saddles_on_the_way": 3, "H_moves_Å": [3.57], "film's_change": {"furthest_move": "O by 0.59 Å", "move_over_0.5_Å": "2 O", "bonds_broken": "2 In–O", "bonds_made": "1 In–O"}, "saddle": {"its_unstable_mode_moves_most": "H", "hydrogen": [{"nearest_O_Å": 1.233, "next_O_Å": 1.29, "between_those_O_Å": 2.46, "nearest_O's_metals": "In at 2.17 Å (6 O), In at 2.30 Å (5 O), In at 2.36 Å (6 O)", "Bader_charge_e": 0.6}], "atoms_within_3.5_Å_of_the_moving_H_xyz": "H 0.00 0.00 0.00; O 0.80 -0.94 -0.09; O -1.15 0.55 -0.19; In -1.16 -1.50 -1.29; O -0.42 0.05 2.40; O -0.32 -0.08 -2.64; In 0.03 -1.90 1.86; In -0.93 1.92 -1.85; In -2.30 0.57 1.69; In 2.89 -1.16 0.44; O -1.33 -2.83 0.44; In 1.81 0.37 -2.75; O 1.49 3.01 -0.22", "imaginary_wavenumber_cm⁻¹": 1299}, "end": {"hydrogen_is": "a hydroxyl", "hydrogen": [{"nearest_O_Å": 0.977, "next_O_Å": 2.35, "between_those_O_Å": 2.92, "nearest_O's_metals": "In at 2.16 Å (6 O), In at 2.43 Å (5 O), In at 2.45 Å (6 O)", "Bader_charge_e": 0.6}]}, "end_over_the_start_eV": {"r²SCAN": 0.38, "HSE06": 0.35, "DD-PBE0": 0.36, "HISS": 0.37, "HSE06, relaxed": 0.36}, "barrier_eV": {"r²SCAN": 0.86, "HSE06": 0.89, "DD-PBE0": 0.89, "HISS": 1.01, "HSE06, relaxed": 0.89}, "barrier's_range_across_methods": {"eV": 0.15, "percent_of_their_mean": 17}, "zero-point_change_eV": -0.13, "other_saddles_that_slow_it": [{"over_r²SCAN's_highest_eV": {"r²SCAN": -0.07, "HSE06": -0.12, "DD-PBE0": -0.12, "HISS": -0.26}, "imaginary_wavenumber_cm⁻¹": 624, "zero-point_change_eV": -0.02, "prefactor_THz": {"100 °C": 30.0, "250 °C": 27.0, "400 °C": 26.0}}], "rates": {"100 °C": {"prefactor_THz": 340.0, "log10_of_the_rate_per_second": {"r²SCAN": 2.6, "HSE06": 2.5, "DD-PBE0": 2.4, "HISS": 0.9, "HSE06, relaxed": 2.4}, "range_in_decades": 1.7, "H's_rate_over_D's": 4.5}, "250 °C": {"prefactor_THz": 56.0, "log10_of_the_rate_per_second": {"r²SCAN": 5.3, "HSE06": 5.1, "DD-PBE0": 5.1, "HISS": 4.0, "HSE06, relaxed": 5.1}, "range_in_decades": 1.3, "H's_rate_over_D's": 3.1}, "400 °C": {"prefactor_THz": 25.0, "log10_of_the_rate_per_second": {"r²SCAN": 6.9, "HSE06": 6.7, "DD-PBE0": 6.7, "HISS": 5.8, "HSE06, relaxed": 6.7}, "range_in_decades": 1.0, "H's_rate_over_D's": 2.4}}, "notes": ["Its rates, and H's over D's (in r²SCAN), count the other saddle given too, while the barrier and the prefactor beside them are those of r²SCAN's highest alone. A height over it is from single points at both saddles, as the search left them, with spin tested only at a narrow gap. Relaxed HSE06 takes HSE06's."]}]}, {"charge": "−1", "start": {"hydrogen_is": "H on metal", "hydrogen": [{"nearest_O_Å": 2.505, "its_metals": "In at 1.84 Å (5 O), In at 1.99 Å (4 O)", "Bader_charge_e": -0.44}]}, "search": "22 relaxations at neighbouring places, 15 NEBs and 17 saddles, after pooling with another search in this cell", "ionising": "It can give electrons to the conduction band, as it becomes a hydroxyl. In r²SCAN the lowest such way found has its top 0.79 eV over the start. That is only an upper bound, and has no rate, since the band lies well over its true edge at this k-point. That way is lower than any hop that was found at this charge, so in r²SCAN it would probably ionise first.", "hops": [{"hop": "H moves among the metals", "saddles_on_the_way": 2, "H_moves_Å": [2.68], "film's_change": {"furthest_move": "O by 2.23 Å", "move_over_0.5_Å": "1 O", "bonds_broken": "2 In–O", "bonds_made": "2 In–O"}, "saddle": {"its_unstable_mode_moves_most": "O", "hydrogen": [{"nearest_O_Å": 2.357, "its_metals": "In at 1.92 Å (4 O), In at 1.98 Å (4 O)", "Bader_charge_e": -0.38}], "moving_O's_metals": "In at 2.07 Å (4 O), In at 2.15 Å (5 O), In at 2.16 Å (4 O)", "atoms_within_3.5_Å_of_the_moving_O_xyz": "O 0.00 0.00 0.00; In -0.87 1.48 1.16; In -0.70 -1.98 -0.46; In 2.04 0.69 -0.12; H 1.03 1.75 1.21; O 1.34 -2.30 -0.12; O -1.39 -1.14 -2.26; O 2.00 -0.11 -2.18; O -2.58 1.50 -0.17; O -1.93 -2.05 1.20; O -1.72 0.52 2.81; In 0.19 -0.30 -3.34; In -0.92 -1.56 2.92", "imaginary_wavenumber_cm⁻¹": 85}, "end": {"hydrogen_is": "H on metal", "hydrogen": [{"nearest_O_Å": 2.494, "its_metals": "In at 1.94 Å (5 O), In at 1.98 Å (4 O)", "Bader_charge_e": -0.42}]}, "end_over_the_start_eV": {"r²SCAN": 0.34, "HSE06": 0.36, "DD-PBE0": 0.36, "HISS": 0.42, "HSE06, relaxed": 0.36}, "barrier_eV": {"r²SCAN": 0.92, "HSE06": 0.9, "DD-PBE0": 0.9, "HISS": 0.96, "HSE06, relaxed": 0.89}, "barrier's_range_across_methods": {"eV": 0.07, "percent_of_their_mean": 7}, "zero-point_change_eV": 0.0, "rates": {"100 °C": {"prefactor_THz": 0.84, "log10_of_the_rate_per_second": {"r²SCAN": -0.5, "HSE06": -0.2, "DD-PBE0": -0.3, "HISS": -1.1, "HSE06, relaxed": -0.1}, "range_in_decades": 0.9, "H's_rate_over_D's": 1.2}, "250 °C": {"prefactor_THz": 0.81, "log10_of_the_rate_per_second": {"r²SCAN": 3.0, "HSE06": 3.2, "DD-PBE0": 3.2, "HISS": 2.7, "HSE06, relaxed": 3.3}, "range_in_decades": 0.7, "H's_rate_over_D's": 1.1}, "400 °C": {"prefactor_THz": 0.8, "log10_of_the_rate_per_second": {"r²SCAN": 5.0, "HSE06": 5.2, "DD-PBE0": 5.1, "HISS": 4.7, "HSE06, relaxed": 5.2}, "range_in_decades": 0.5, "H's_rate_over_D's": 1.1}}}, {"hop": "H moves among the metals", "saddles_on_the_way": 1, "H_moves_Å": [2.44], "film's_change": {"furthest_move": "O by 0.86 Å", "move_over_0.5_Å": "4 O", "bonds_broken": "2 In–O"}, "saddle": {"its_unstable_mode_moves_most": "H", "hydrogen": [{"nearest_O_Å": 2.469, "its_metals": "In at 1.97 Å (5 O), In at 2.22 Å (4 O), In at 2.44 Å (4 O)", "Bader_charge_e": -0.48}], "atoms_within_3.5_Å_of_the_moving_H_xyz": "H 0.00 0.00 0.00; In -0.33 1.79 -0.76; In -1.71 -1.07 -0.92; In 0.36 0.97 2.21; O -1.32 1.69 1.23; O 0.13 -2.04 -1.40; O -1.77 0.77 -1.76; O 1.74 -0.52 1.90; In 0.66 -2.81 0.46; In 1.63 -1.02 -2.45; O 0.87 0.91 -2.88; O 1.54 2.68 -0.71; O -0.51 -2.66 2.10", "imaginary_wavenumber_cm⁻¹": 106}, "end": {"hydrogen_is": "H on metal", "hydrogen": [{"nearest_O_Å": 2.421, "its_metals": "In at 1.82 Å (4 O), In at 1.97 Å (5 O)", "Bader_charge_e": -0.39}]}, "end_over_the_start_eV": {"r²SCAN": 0.85, "HSE06": 0.76, "DD-PBE0": 0.76, "HISS": 0.73, "HSE06, relaxed": 0.76}, "barrier_eV": {"r²SCAN": 1.02, "HSE06": 1.01, "DD-PBE0": 1.01, "HISS": 1.08, "HSE06, relaxed": 1.0}, "barrier's_range_across_methods": {"eV": 0.08, "percent_of_their_mean": 8}, "zero-point_change_eV": -0.02, "rates": {"100 °C": {"prefactor_THz": 4.9, "log10_of_the_rate_per_second": {"r²SCAN": -1.1, "HSE06": -0.9, "DD-PBE0": -0.9, "HISS": -1.9, "HSE06, relaxed": -0.8}, "range_in_decades": 1.1, "H's_rate_over_D's": 1.4}, "250 °C": {"prefactor_THz": 4.1, "log10_of_the_rate_per_second": {"r²SCAN": 2.8, "HSE06": 2.9, "DD-PBE0": 2.9, "HISS": 2.2, "HSE06, relaxed": 3.0}, "range_in_decades": 0.8, "H's_rate_over_D's": 1.2}, "400 °C": {"prefactor_THz": 3.7, "log10_of_the_rate_per_second": {"r²SCAN": 4.9, "HSE06": 5.0, "DD-PBE0": 5.0, "HISS": 4.5, "HSE06, relaxed": 5.1}, "range_in_decades": 0.6, "H's_rate_over_D's": 1.2}}}, {"hop": "H moves among the metals", "saddles_on_the_way": 2, "H_moves_Å": [3.66], "film's_change": {"furthest_move": "O by 1.25 Å", "move_over_0.5_Å": "6 O and 1 In", "bonds_broken": "5 In–O", "bonds_made": "2 In–O"}, "saddle": {"its_unstable_mode_moves_most": "H", "hydrogen": [{"nearest_O_Å": 1.997, "its_metals": "In at 1.87 Å (5 O), In at 1.97 Å (4 O), In at 2.18 Å (5 O)", "Bader_charge_e": -0.41}], "atoms_within_3.5_Å_of_the_moving_H_xyz": "H 0.00 0.00 0.00; In -0.14 1.82 0.40; In 1.06 -1.36 0.95; O -0.57 -1.86 -0.44; O 1.58 0.73 1.28; In 0.47 -0.46 -2.07; O -0.58 1.35 -1.78; In -2.38 -0.79 0.47; O -1.99 1.06 1.26; O 2.34 0.37 -1.82; O -3.07 -0.23 -1.39; O 1.38 3.03 -0.62; In 3.07 1.47 -0.13", "imaginary_wavenumber_cm⁻¹": 251}, "end": {"hydrogen_is": "H on metal", "hydrogen": [{"nearest_O_Å": 2.437, "its_metals": "In at 1.90 Å (4 O), In at 2.03 Å (5 O)", "Bader_charge_e": -0.45}]}, "end_over_the_start_eV": {"r²SCAN": 0.54, "HSE06": 0.56, "DD-PBE0": 0.56, "HISS": 0.72, "HSE06, relaxed": 0.55}, "barrier_eV": {"r²SCAN": 1.66, "HSE06": 1.62, "DD-PBE0": 1.63, "HISS": 1.78, "HSE06, relaxed": 1.6}, "barrier's_range_across_methods": {"eV": 0.18, "percent_of_their_mean": 11}, "zero-point_change_eV": 0.01, "rates": {"100 °C": {"prefactor_THz": 1.9, "log10_of_the_rate_per_second": {"r²SCAN": -10.1, "HSE06": -9.5, "DD-PBE0": -9.7, "HISS": -11.8, "HSE06, relaxed": -9.4}, "range_in_decades": 2.4, "H's_rate_over_D's": 1.2}, "250 °C": {"prefactor_THz": 2.0, "log10_of_the_rate_per_second": {"r²SCAN": -3.6, "HSE06": -3.3, "DD-PBE0": -3.4, "HISS": -4.9, "HSE06, relaxed": -3.1}, "range_in_decades": 1.7, "H's_rate_over_D's": 1.2}, "400 °C": {"prefactor_THz": 2.1, "log10_of_the_rate_per_second": {"r²SCAN": -0.1, "HSE06": 0.2, "DD-PBE0": 0.1, "HISS": -1.0, "HSE06, relaxed": 0.3}, "range_in_decades": 1.3, "H's_rate_over_D's": 1.2}}}]}], "note_on_the_runs": "A run of rough relaxations has up to four, with the time of all and the steps of the longest.", "run_times": ["rough r²SCAN relaxations of a search, in our DFT code, 10 runs (181 atoms): 82 to 574 s each on 8 vCPUs (AMD EPYC).", "rough r²SCAN bands, with their saddles and descents, in our DFT code, 52 runs (181 atoms): 228 to 2,701 s each on 8 vCPUs (AMD EPYC, Intel Xeon).", "r²SCAN saddle search and single point, in our DFT code, 7 runs (181 atoms): 381 to 762 s each on 8 vCPUs (AMD EPYC, AMD EPYC 9755).", "single points in HSE06, DD-PBE0, HISS, with the search for lower states, in our DFT code, 10 runs (181 atoms): 39 to 76 s each on one H200.", "HSE06 saddle search and single point, in our DFT code, 5 runs (181 atoms): 33 to 51 s each on one H200.", "r²SCAN relaxation and single point, in our DFT code, 6 runs (181 atoms): 284 to 474 s each on 8 vCPUs (AMD EPYC, AMD EPYC 9755).", "HSE06 relaxation and single point, in our DFT code, 5 runs (181 atoms): 21 to 50 s each on one H200.", "the whole cell's rough r²SCAN force constants, by finite differences, in our DFT code, 7 runs (181 atoms): 206 to 312 s each on one H200.", "a rough r²SCAN saddle and its descents, in our DFT code (181 atoms): 1,123 s on 4 vCPUs (AMD EPYC 9755).", "single points in HSE06, DD-PBE0, HISS, with the search for lower states, in our DFT code, 2 runs (181 atoms): 40 to 41 s each on one H100.", "HSE06 saddle search and single point, in our DFT code (181 atoms): 32 s on one H100.", "HSE06 relaxation and single point, in our DFT code (181 atoms): 21 s on one H100.", "the whole cell's rough r²SCAN force constants, by finite differences, in our DFT code, 2 runs (181 atoms): 230 to 242 s each on one H100.", "single points in r²SCAN, HSE06, DD-PBE0, HISS, with the search for lower states, in our DFT code, 3 runs (181 atoms): 43 to 51 s each on one H100."]}